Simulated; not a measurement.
{"formula": "SmCuPb", "space_group": "P6_3mc", "property": "plasma frequency and Fermi velocity", "method": {"name": "r²SCAN", "program": "Our DFT code and BoltzTraP2 26.3.1", "known_error": "In our tests on 28 metals, its plasma frequencies missed the measured ones by 13% in the median and were mostly too high, most of all in the magnets Fe and FeSn, at 1.7 and 2.6 times the measured."}, "notes": ["BoltzTraP2 interpolated the bands from 308 irreducible k-points. The sums over the Fermi surface are at 300 K, without spin–orbit coupling. The plasma frequency is Drude's, unscreened. All electrons are taken to have one mean free path λ, which isn't calculated. Correlations that make electrons heavier are left out.", "The remaining notes are on the crystal's structure and ground state.", "A real form can lie above another if it is made at high pressure or temperature. DFT can also misrank two forms, as r²SCAN puts rutile above anatase, and hcp Co above bcc.", "Sm is calculated as trivalent, with its 4f electrons held in the core, so their moment and levels are left out. Its PAW file is pslibrary's, regenerated with an added f projector that was set by agreement with VASP.", "The ground state's values with spin–orbit coupling are our DFT code's without it, plus the changes that VASP finds in r²SCAN, since our DFT code can't add it with our PAW files that hold 4f electrons in the core."], "values": {"plasma_frequency_eV": 1.83, "rms_fermi_velocity_1e5_m_per_s": 4.83, "resistivity_times_mean_free_path_1e-16_ohm_m2": 83.9, "lowest_plasma_frequency_eV": 1.22, "highest_plasma_frequency_eV": 2.07, "resistivity_times_mean_free_path_along_best_axis_1e-16_ohm_m2": 69.5, "resistivity_times_mean_free_path_along_worst_axis_1e-16_ohm_m2": 144}, "structure": {"cell": {"a": 4.624, "c": 7.539}, "sites": [["Sm", "2a", 0, 0, 0], ["Cu", "2b", "1/3", "2/3", 0.1762], ["Pb", "2b", "1/3", "2/3", 0.7695]], "relaxed_in": "r²SCAN", "starting_structure": "a calculated one from the Materials Project"}, "ground_state": {"method": "r²SCAN", "program": "our DFT code", "energy_above_hull_meV_per_atom": 26, "magnetic_order_without_4f_moments": "none"}, "notes_on_the_results": {"notes": ["The plasma frequency is 2.07 eV in the ab plane and 1.22 along c, with a root mean square of 1.83. On their own k-mesh, these sums have 0.13 states per eV and atom at the Fermi level.", "The resistivity times λ is 69.5 × 10⁻¹⁶ Ω m² in the ab plane and 144 along c, with a harmonic mean of 83.9.", "The remaining notes are on the crystal's structure and ground state.", "The crystal lies 26 meV per atom above another structure of this formula, one from OQMD in space group F-43m."]}, "run_times": {"this_property": ["Our DFT code, r²SCAN single point with band energies, 2 runs (6 atoms, 486 k-points): 17 s (bands at 56 k-points) and 23 s (bands at 120 k-points) on 4 vCPUs (AMD EPYC).", "Our DFT code, r²SCAN single point with band energies, 3 runs (6 atoms, 486 k-points): from 12 s to 15 s (both of those: bands at 320 k-points) on 16 vCPUs (AMD EPYC), summing to 41 s.", "BoltzTraP2, band interpolation and Boltzmann transport, 3 runs (6 atoms, 4 bands): from 5 s (56 irreducible k-points) to 5 s (308 irreducible k-points) on 4 vCPUs (AMD EPYC), summing to 15 s.", "Together these used 15 vCPU-minutes."]}}